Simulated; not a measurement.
{"formula": "Al2Si4O11", "space_group": "P-1", "property": "point defect", "of": {"defect": "Ti on Al's site"}, "method": {"name": "HSE06 supercell at one k-point, with the atoms held where r²SCAN+rVV10 left them after a search in PBEsol, and corrected for its size", "program": "VASP 6.6.1, with our DFT code for the band gap and the permittivities, and pydefect 0.10.1 for the correction", "known_error": "Twenty donors' levels were 0.13 eV from measured ones on average, but the eight deeper than 0.1 eV were 0.3 off and the worst 1.2."}, "notes": ["Charges from +1 to −3 were calculated, in a supercell of 68 atoms whose images lie 10.4 Å apart. There, at one mean-value k-point, away from Γ, VASP relaxed 19 defect structures with PBEsol, and then, with r²SCAN+rVV10, the best at each charge that the defect held. A relaxation stops, often at its first step in the second functional, once it is predicted to gain under 4 meV more in the first or 8 meV in the second, and that gain is counted. One that runs out of steps may have up to 50 meV left. The size correction (after Kumagai and Oba) uses a static permittivity of 4.1 to 5.8 by axis.", "Where Ti has a partly filled d or f shell, its levels are less sure, since its structures and spins are r²SCAN's, and a hybrid too can misplace such a shell.", "Only the nearest neighbours are listed, so longer bonds may be left out.", "The remaining notes are on the crystal's structure and ground state.", "The gap in r²SCAN+rVV10 is typically 20 to 30% too narrow, by our tests."], "caution": "Some of these results are doubtful; see the notes after them.", "structure": {"cell": {"a": 5.182, "b": 5.189, "c": 9.364, "alpha": 85.86, "beta": 79.27, "gamma": 61.36}, "sites": [["Al", "2i", 0.1879, 0.1873, -0.0002], ["Si", "2i", 0.2324, 0.5103, 0.7021], ["Si", "2i", 0.4129, 0.137, 0.2993], ["O", "1a", 0, 0, 0], ["O", "2i", 0.0613, 0.2812, 0.3687], ["O", "2i", 0.1163, 0.4895, 0.8749], ["O", "2i", 0.3998, 0.1813, 0.6319], ["O", "2i", 0.461, 0.6432, 0.6755], ["O", "2i", 0.449, 0.0757, 0.1259]], "relaxed_in": "r²SCAN+rVV10", "starting_structure": "a measured one from the Crystallography Open Database"}, "values": {"host_band_gap_eV": 6.12, "stable_charges": [1, 0], "transition_levels": [{"charges": "+1/0", "above_valence_band_eV": 2.87, "below_conduction_band_eV": 3.24}]}, "ground_state": {"method": "r²SCAN+rVV10", "program": "our DFT code", "energy_above_hull_meV_per_atom": 56, "magnetic_order": "none"}, "notes_on_the_results": {"notes": ["VASP then ran HSE06 on four of the defect's structures and on the perfect cell, with the atoms held. Those are the states that were stable in r²SCAN or might become so, and the hybrid hasn't tested any other charge. The valence-band top is the perfect cell's highest level, moved by r²SCAN's step from its k-point to the true top, and the gap of 6.1 eV is HSE06's by our DFT code.", "As the Fermi level rises through the gap, the defect's charge goes from +1 to 0. (+1/0) lies 2.87 eV above the valence-band top and 3.24 eV below the conduction-band bottom. No negative state was found to be stable in the gap (though the crossing (0/−2) lies only 0.13 eV inside the conduction band).", "Counting from the valence-band top, the study from r²SCAN+rVV10's energies, in the same gap, has (+1/0) at 3.22 eV.", "At a charge of +1, it has 5 O at 1.70 to 1.98 Å, where Al had 5 O at 1.67 to 1.93 Å. At a charge of 0, with one unpaired electron and 95% of the atoms' spin on one Ti, it has 5 O at 1.75 to 2.05 Å, where Al had 5 O at 1.67 to 1.93 Å.", "HSE06 often makes so wide a gap too narrow, by a few tenths of an eV or, in the widest, by over 2 eV, so levels may lie further from one edge or both than is given, and one just inside the true gap may be missed."]}, "run_times": {"this_property": ["Our DFT code, r²SCAN single point (17 atoms, 60 k-points): 8 s on 4 vCPUs (AMD EPYC).", "Our DFT code, r²SCAN single point (17 atoms, 196 k-points): 7 s on 16 vCPUs (AMD EPYC).", "Our DFT code, r²SCAN single point with band energies, 2 runs (17 atoms): 7 s (60 k-points, bands at 132 k-points) and 7 s (108 k-points, bands at 4 k-points) on 16 vCPUs (AMD EPYC).", "Our DFT code, r²SCAN single point with band energies (17 atoms, 60 k-points, bands at 7 k-points): 7 s on 4 vCPUs (AMD EPYC).", "Our DFT code, HSE06 single point with band energies (17 atoms, 30 k-points, bands at 1 k-point): 54 s on 16 vCPUs (AMD EPYC).", "Our DFT code, r²SCAN DFPT Γ-point phonons, permittivity and Born charges with their ground state (17 atoms, 60 k-points, further k-points of its own for the field's response): 27 s on 16 vCPUs (AMD EPYC).", "pydefect, finite-size charge corrections, 23 runs: 2 to 4 s each on 4 vCPUs, summing to 58 s.", "Its runs, timed or not, include those on the perfect crystal, and the semilocal search for the defect's structures."]}}